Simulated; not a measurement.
{"formula": "CaMgSi2P4", "space_group": "I-4", "property": "relaxed structure and formation energy", "method": {"name": "r²SCAN", "program": "dft", "known_error": "On compounds other than oxides and halides in our tests, it missed measured formation enthalpies by 0.06 eV per atom and volumes by 1.6% on average. Its competing phases and elements may have used any of our builds. Put on one zero, their energies agreed within 0.13 meV per atom in nine of ten, but about one magnetic run in fifty ended in another state."}, "notes": ["A learned potential took the relaxation's first steps, and DFT finished it. No distortion of lower symmetry was looked for, except any that an order of spins or orbitals brings, so the crystal may be unstable against one.", "The hull is built from a list of measured and predicted phases of these elements, in the same method. Most of those were relaxed by a learned potential and then loosely by DFT, which in a few left the potential's cell as it was.", "A label such as Si1 counts that element's sites, in the structure's order.", "Our list of phases has no other structure of this formula, so none was compared.", "The gap in r²SCAN is typically 20 to 30% too narrow, by our tests."], "caution": "Some of these results are doubtful; see the notes after them.", "structure": {"cell": {"a": 6.256, "c": 8.685}, "sites": [["Ca", "2a", 0, 0, 0], ["Mg", "2c", 0, 0.5, 0.25], ["Si", "2b", 0, 0, 0.5], ["Si", "2d", 0, 0.5, 0.75], ["P", "8g", 0.187, 0.2361, 0.6356]], "relaxed_in": "r²SCAN", "before_relaxation": {"source": "a calculated one from the Open Quantum Materials Database", "space_group": "I-4", "cell": {"a": 6.256, "c": 8.774}, "sites": [["Ca", "2a", 0, 0, 0], ["Mg", "2c", 0, 0.5, 0.25], ["Si", "2b", 0, 0, 0.5], ["Si", "2d", 0, 0.5, 0.75], ["P", "8g", 0.1883, 0.236, 0.6355]]}}, "values": {"formation_energy_eV_per_atom": -0.611, "energy_above_hull_meV_per_atom": 65, "cohesive_energy_eV_per_atom": 3.94, "band_gap_eV": 1.64, "gap_is_direct": false, "least_direct_gap_eV": 1.67, "density_g_per_cm3": 2.39, "volume_Å3_per_atom": 21.25, "magnetic_order": "none", "dimensions_of_bonding": 3, "is_polar": false, "nearest_neighbours_Å": {"Si–P": 2.22, "Mg–P": 2.65, "Ca–P": 2.82}, "neighbours": {"Ca": "8 P (4 at 2.82 and 4 at 3.68 Å)", "Mg": "4 P at 2.65 Å [MgP₄, with angles of 98 and 136°]", "Si1": "4 P at 2.22 Å [SiP₄ tetrahedron, angles 106 to 116°]", "Si2": "4 P at 2.25 Å [SiP₄, with angles of 101 and 128°]", "P": "2 Si at 2.22 and 2.25 Å (117° apart), 1 Mg at 2.65 Å and 2 Ca at 2.82 and 3.68 Å"}, "shortest_distances_of_other_pairs_Å": {"Ca–Mg": 3.81, "Ca–Si": 3.81, "Mg–Si": 3.81, "Si–Si": 3.81}, "lowest_mixture_of_other_formulas": [{"formula": "MgSiP2", "space_group": "I-42d", "share_of_atoms": 0.485, "formation_energy_eV_per_atom": -0.527, "structure_is_from": "the Materials Project"}, {"formula": "Ca3Si2P4", "space_group": "P2_1/c", "share_of_atoms": 0.307, "formation_energy_eV_per_atom": -1.041, "structure_is_from": "the Materials Project"}, {"formula": "Ca3Si8P14", "space_group": "P2_1/c", "share_of_atoms": 0.189, "formation_energy_eV_per_atom": -0.489, "structure_is_from": "the Materials Project"}, {"formula": "MgP4", "space_group": "P2_1/c", "share_of_atoms": 0.019, "formation_energy_eV_per_atom": -0.399, "structure_is_from": "the Materials Project"}], "energy_above_that_mixture_meV_per_atom": 65}, "notes_on_the_results": {"notes": ["In a separate calculation of its elastic constants at 0 K, a strain lowered the structure's energy, so it came out mechanically unstable. These values are for it undistorted.", "Through its 8 P, Ca shares edges with 4 Mg and 6 Si, and corners with 8 Ca and 4 Si. Through its 4 P, Mg shares edges with 4 Ca, and corners with 8 Si. Through its 4 P, Si1 shares edges with 2 Ca, and corners with 4 Ca, 4 Mg and 4 Si (Si–P–Si 117°). Through its 4 P, Si2 shares edges with 4 Ca, and corners with 4 Mg and 4 Si (Si–P–Si 117°).", "The formation energy is relative to fcc Ca, hcp Mg, diamond Si and black P (measured enthalpies usually start from red P or else from white P, which lies higher).", "No moments survive from a start with parallel spins.", "The band gap is indirect, from Γ to a point near k = (0, 0, 0.1). At their nearest, the two edges' k-points lie 0.07 Å⁻¹ apart. The least direct gap lies at Γ. Here k is in the reciprocal axes of the conventional cell."]}, "run_times": {"relaxation_and_ground_state": ["The learned potential PET-MAD, first guess at the structure, which DFT may not use (8 atoms): 17 s on 4 vCPUs (AMD EPYC).", "r²SCAN single point, 2 runs (8 atoms): 9 s (4×4×4 k-mesh, spin-polarised) and 10 s (6×6×6 k-mesh) on 4 vCPUs (AMD EPYC).", "r²SCAN relaxation (8 atoms, 4×4×4 k-mesh, 6 steps): 13 s on 4 vCPUs (AMD EPYC).", "r²SCAN single point with band energies, 3 runs (8 atoms, 4×4×4 k-mesh): from 6 s (bands at 3 k-points) to 12 s (bands at 75 k-points) on 4 vCPUs (AMD EPYC), summing to 26 s.", "Together these used 5.0 vCPU-minutes."]}}